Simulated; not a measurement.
{"formula": "Ti2MnAu", "space_group": "P4/mmm", "property": "magnetic ordering temperature, exchange couplings and magnons", "method": {"name": "r²SCAN linear response, with a classical Monte Carlo", "program": "The DFT code and UppASD 6.0.2"}, "notes": ["The spins are turned slightly, with all the electrons free to relax, and the energy is mapped on E = −Σ J e·e over pairs of unit vectors, so a positive J favours parallel spins.", "The Curie–Weiss temperature is much rougher than an ordering temperature, and can have the wrong sign where couplings compete.", "A coupling's neighbours are the number of such pairs that an atom of its first site has, on average.", "The values leave out spin–orbit coupling.", "The remaining notes are on the crystal's structure and ground state.", "r²SCAN can give a metal moments that are too large, or that the real one lacks, and can choose the wrong order."], "caution": "Some of these results are doubtful; see the notes after them.", "values": {"neel_temperature_K": 1240, "mean_field_temperature_K": 1690, "curie_weiss_temperature_K": 1510, "model_keeps_the_order": true, "magnon_bandwidth_meV": 358, "fastest_magnon_speed_km_per_s": 29, "slowest_magnon_speed_km_per_s": 15, "mean_spins_by_hirshfeld_partitioning_μB": {"Mn": 3.15}, "chief_couplings": [{"pair": "Mn–Mn", "distance_Å": 2.99, "neighbours": 4, "spins": "parallel", "J_meV": 62.1}, {"pair": "Mn–Mn", "distance_Å": 4.22, "neighbours": 4, "spins": "parallel", "J_meV": 24.5}, {"pair": "Mn–Mn", "distance_Å": 5.97, "neighbours": 4, "spins": "parallel", "J_meV": 12.7}, {"pair": "Mn–Mn", "distance_Å": 6.68, "neighbours": 8, "spins": "parallel", "J_meV": 1.4}, {"pair": "Mn–Mn", "distance_Å": 7.29, "neighbours": 2, "spins": "opposed", "J_meV": -5.7}]}, "structure": {"cell": {"a": 2.986, "c": 7.286}, "sites": [["Ti", "2g", 0, 0, 0.2377], ["Mn", "1c", 0.5, 0.5, 0], ["Au", "1d", 0.5, 0.5, 0.5]], "relaxed_in": "r²SCAN", "starting_structure": "a calculated one from the Open Quantum Materials Database"}, "ground_state": {"method": "r²SCAN", "program": "dft", "energy_above_hull_meV_per_atom": 48, "magnetic_order": "antiferromagnetic"}, "notes_on_the_results": {"notes": ["With all its spins parallel, the crystal lies 8.9 meV per spin above this order in r²SCAN, which is far less than in the model. So its spins don't follow the model, and none of these values can be relied on.", "In this calculation it is a metal. The moment on Ti (0.97 μB) counts as induced, and not as a spin. Induced moments are by Hirshfeld's partitioning. The spins of Mn are given the atoms' own moments, by Hirshfeld's partitioning, since the DFT code's figure for the moment that turns with each is much smaller, or of the other sign. The magnons depend on that choice, and are rough.", "All of one atom's couplings add up to: Mn +436 meV. In such a sum each counts as positive where it favours this order. The model fades them out between 12 and 24 Å, and each sum is of the faded ones, though the chief couplings are given whole. In the model, parallel spins lie 23 meV per spin above this order, with the structure held.", "In the model this order is stable against every small turn, so no spiral, canting or other order lies lower.", "The magnons are from linear spin-wave theory without anisotropy. The higher magnons would be broadened by the electrons' spin flips.", "The response is on a k-mesh of 784 points, with a smearing of 0.1 eV.", "A metal's distant couplings converge slowly. In our test on 142 metals of up to 16 atoms, by the force theorem, a k-mesh 1.5 times as fine, with the couplings faded out by 36 Å, changed the mean-field temperature by a median 1%. It changed those stiffnesses and magnon speeds that we would give as values by a median 3%, and one in ten by over 14%, and it reversed the order's stability against small turns in 9 of the metals."]}, "run_times": {"this_property": ["r²SCAN single point (8 atoms, 128 k-points, spin-polarised, light settings): 13 s on 4 vCPUs (AMD EPYC).", "r²SCAN single point with exchange couplings (8 atoms, 784 k-points, spin-polarised): 5.3 min on 8 vCPUs (Intel Xeon).", "UppASD, classical Heisenberg Monte Carlo temperature scan with the model's ground state and spin waves (2 spins and 898 couplings per cell, supercells of some thousands of spins): 10 min on 2 vCPUs (AMD EPYC).", "Together these used 64 vCPU-minutes."]}}